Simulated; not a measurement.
{"formula": "VTeSe", "space_group": "P-1", "property": "Bader charges", "method": {"name": "r²SCAN+rVV10, with Bader's analysis of the density", "program": "our DFT code", "known_error": "In our tests on over 100 crystals, our DFT code's and VASP's mean charges of an element differed by 0.01 e in the median, and by about 0.3 e at most, in perchlorates, where our DFT code's match a calculation with all the electrons."}, "notes": ["A Bader charge is not an oxidation state: in a salt it's usually smaller, and in an alloy it also counts how the atoms share the space.", "Our own script averages the atoms' charges, and gives any maximum of the density on a bond between two like atoms of a non-metal or metalloid to those atoms.", "Electrons between the atoms, as in an electride, count as an atom's unless the density has a maximum there.", "The values leave out spin–orbit coupling.", "The remaining notes are on the crystal's structure and ground state.", "Without a U, r²SCAN+rVV10 can turn an insulating sulfide or selenide with moments into a metal, as r²SCAN did GaV₄S₈ in our tests, though most such metals had no gap in HSE06 either.", "r²SCAN+rVV10 can give a metal moments that are too large, or that the real one lacks, and can choose the wrong order."], "caution": "The crystal's structure or ground state is in some doubt; see the notes after the results.", "structure": {"cell": {"a": 6.112, "b": 6.585, "c": 7.014, "alpha": 91.39, "beta": 90.22, "gamma": 92.1}, "sites": [["V", "2i", 0.2352, 0.0012, 0.3825], ["V", "2i", 0.2356, 0.9892, 0.8556], ["Te", "2i", 0.0918, 0.2801, 0.6337], ["Te", "2i", 0.4078, 0.743, 0.118], ["Se", "2i", 0.0976, 0.2246, 0.1314], ["Se", "2i", 0.4114, 0.7751, 0.6203]], "relaxed_in": "r²SCAN+rVV10", "starting_structure": "a calculated one from the Alexandria database"}, "values": {"mean_charges_e": {"V": 1.26, "Te": -0.48, "Se": -0.78}, "mean_basin_volumes_Å3": {"V": 10.5, "Te": 32.7, "Se": 27.3}}, "ground_state": {"method": "r²SCAN+rVV10", "program": "our DFT code", "energy_above_hull_meV_per_atom": 116, "magnetic_order": "antiferromagnetic", "kind_of_order_is_decided_in_this_method": false}, "notes_on_the_results": {"notes": ["The remaining notes are on the crystal's structure and ground state.", "The crystal's relaxation began in space group P2_1/c with 12 atoms in the primitive cell, and didn't keep that symmetry.", "Another structure of this formula, one from Alexandria in space group C2/m, lies 39 meV per atom below the crystal.", "The magnetic order is undecided, since the lowest states are too close to rank with confidence.", "Against the structure on which the magnetic orders were first compared, the lowest one's relaxation strains the crystal by up to 2.0% and shifts atoms by up to 0.18 Å."]}, "run_times": {"this_property": ["Our DFT code, r²SCAN+rVV10 single point with Bader charges (24 atoms, 192 k-points, spin-polarised): 4.5 min on 16 vCPUs (Intel Xeon)."]}}